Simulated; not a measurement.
{"formula": "K2CO3", "space_group": "P2_1/c", "property": "refractive index and optical absorption", "method": {"name": "r²SCAN by independent particles, moved to HSE06's gap, without excitons, local fields, phonons or spin–orbit coupling", "program": "dft", "known_error": "In our tests on 54 crystals with direct gaps over 1.2 eV, it missed the refractive index measured below the gap by 3% on average, while Abbe numbers were about a quarter too high, and absorption near the edge was often only half the measured."}, "notes": ["Local fields, which are strong in a molecule or a molecular ion, would lower the index most along its bonds, and can halve the birefringence, though they hardly changed a carbonate's.", "The remaining notes are on the crystal's structure and ground state.", "The gap in r²SCAN is typically 20 to 30% too narrow, by our tests."], "values": {"refractive_index_at_long_wavelengths": 1.53, "electronic_permittivity": 2.34, "refractive_index_at_589_nm": 1.54, "refractive_index_at_589_nm_by_polarisation": {"at 29° from c": 1.47, "along b": 1.57, "at 20° from a": 1.58}, "birefringence_at_long_wavelengths": 0.102, "birefringence_at_589_nm": 0.108, "abbe_number": 68, "onset_of_direct_absorption_at_1_per_μm_eV": 7.24, "onset_above_band_gap_eV": 1.48, "onset_of_direct_absorption_at_10_per_μm_eV": 8.34, "direct_absorption_at_589_nm_per_μm": 0, "efficiency_of_an_ideal_solar_cell_0.5_μm_thick_by_direct_absorption_percent": 0.0}, "measured": ["Measured: refractive index 1.531 (monoclinic, at 589 nm)."], "structure": {"cell": {"a": 5.636, "b": 9.784, "c": 6.839, "beta": 99.38}, "sites": [["K", "4e", 0.2362, 0.2358, 0.4698], ["K", "4e", 0.2595, 0.5824, 0.2955], ["C", "4e", 0.2524, 0.5829, 0.7483], ["O", "4e", 0.0854, 0.6377, 0.8307], ["O", "4e", 0.235, 0.0431, 0.1905], ["O", "4e", 0.4375, 0.6536, 0.7201]], "relaxed_in": "r²SCAN", "starting_structure": "a measured one from the Crystallography Open Database"}, "ground_state": {"method": "r²SCAN", "program": "dft", "energy_above_hull_meV_per_atom": 0, "magnetic_order": "none"}, "notes_on_the_results": {"notes": ["Every transition is moved up by 1.19 eV, which makes the least direct gap 5.77 eV, as in HSE06. That is also its band gap, to within 0.02 eV.", "The transition across r²SCAN's least direct gap, at Γ, is forbidden or nearly so: its Kane energy 2|p|²/m is under 0.01 eV. The first transition at that point whose mean Kane energy is 1 eV or more lies 3.01 eV higher.", "Direct absorption that is under 1 per μm, but can still matter in a thick piece, begins at the least direct gap of 5.77 eV.", "Some polarisation reaches 1 per μm at 7.19 eV, and at 7.30 eV all of them do, a spread of 0.12 eV. The first polarisation lies along b and the last nearly perpendicular to the ab plane, 90° apart.", "Up to 13 eV, the mean ε₂, smoothed, has peaks of 5.6 at 8.8 eV and 1.8 at 10.8 eV.", "The onsets share the error of HSE06's gap. In our tests on crystals other than halides to which it gave 4 to 6 eV, HSE06 missed 14 measured band gaps by 0.4 eV on average, nearly always too narrow, and 28 edges of absorption by as much, either way."]}, "run_times": {"this_property": ["HSE06 single point with band energies (24 atoms, 20 k-points, bands at 6 k-points): 28 s on 16 vCPUs (AMD EPYC).", "r²SCAN single point with independent-particle optics, 2 runs (24 atoms, 40 k-points): 27 s (1 k-point for the optics, 48 empty bands) and 11 min (77 empty bands) on 4 vCPUs (AMD EPYC).", "Together these used 53 vCPU-minutes."]}}